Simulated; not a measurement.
{"formula": "ZnF2", "space_group": "P4_2/mnm", "property": "surface energy and band edges", "of": {"face": "(1 0 0)", "termination": "F, with Zn at 0.93 Å beneath it as cut"}, "method": {"name": "r²SCAN on a slab, with HSE06 for the band edges that are marked so", "program": "dft", "known_error": "In our tests on ten faces, ionisation energies were on average 0.4 eV off in HSE06 and 0.8 in r²SCAN, and up to 1.1 and 1.7 too low (MgO), and seven faces' affinities 0.3 and 0.4 eV off on average, and up to 0.9 and 1.2; the surface energy is untested."}, "notes": ["The band edges are the crystal's own, and leave out the face's states in the gap.", "The cut breaks 13.6 Zn–F (2.02 Å) bonds per nm², for the two new faces together.", "The slab is bare and stoichiometric. A learned potential (PET-OMat) chose its cut and starting positions, from which r²SCAN relaxed it, with its middle held. A reconstruction may have been missed.", "The remaining notes are on the crystal's structure and ground state.", "The gap of a halide in r²SCAN is typically 25 to 35% too narrow, by our tests."], "values": {"surface_energy_J_per_m2": 0.65, "ionisation_energy_eV": 9.11, "electron_affinity_eV": 4.83, "ionisation_energy_hse06_eV": 10.54, "electron_affinity_hse06_eV": 4.38, "gap_at_face_eV": 4.16, "filled_surface_states_above_valence_top_eV": 0.12, "tensile_surface_stress_averaged_over_directions_N_per_m": 0.9, "outer_atoms_move_out_from_slab_middle_A": {"F": 0.08}}, "structure": {"cell": {"a": 4.703, "c": 3.127}, "sites": [["Zn", "2a", 0, 0, 0], ["F", "4f", 0.3032, 0.3032, 0]], "relaxed_in": "r²SCAN", "starting_structure": "a measured one from the Crystallography Open Database", "slab": {"atoms": 30, "thickness_A": 23.5, "surface_cell": {"a": 3.13, "b": 4.7, "gamma": 90.0}}}, "ground_state": {"method": "r²SCAN", "program": "dft", "energy_above_hull_meV_per_atom": 0, "magnetic_order": "none"}, "run_times": {"this_property": ["The learned potential PET-OMat, first guess at the structure, which DFT may not use (6 atoms): 10 s on 4 vCPUs (AMD EPYC).", "The learned potential PET-OMat, screening and relaxations of candidate slabs, 3 runs (at most 128 atoms): from 28 s (1 face) to 4.6 min (13 faces) on 16 vCPUs (AMD EPYC), summing to 5.9 min.", "r²SCAN relaxation in a fixed cell, 5 runs (cell with vacuum): from 8 s (30 atoms, 18 k-points, 6 steps) to 18 s (30 atoms, 24 k-points, 5 steps) on 16 vCPUs (AMD EPYC), summing to 60 s.", "r²SCAN relaxation in a fixed cell (18 atoms, 24 k-points, cell with vacuum, 4 steps): 20 s on 4 vCPUs (AMD EPYC).", "r²SCAN single point, 10 runs: from 5 s (6 atoms, 224 k-points) to 39 s (30 atoms, 35 k-points, cell with vacuum) on 4 vCPUs (AMD EPYC), summing to 2.2 min.", "r²SCAN single point, 2 runs (42 atoms, cell with vacuum): 14 s (20 k-points) and 16 s (28 k-points) on 16 vCPUs (AMD EPYC).", "r²SCAN single point with band energies, 3 runs (cell with vacuum): from 23 s (42 atoms, 28 k-points, bands at 28 k-points) to 29 s (30 atoms, 35 k-points, bands at 37 k-points) on 16 vCPUs (AMD EPYC), summing to 80 s.", "r²SCAN single point with band energies, 2 runs (6 atoms, bands at 1 k-point): 4 s (64 k-points) and 5 s (175 k-points) on 4 vCPUs (AMD EPYC).", "HSE06 single point with band energies (6 atoms, 64 k-points, bands at 2 k-points): 8 s on 16 vCPUs (AMD EPYC).", "HSE06 single point, 3 runs (cell with vacuum): from 44 s (18 atoms, 12 k-points) to 99 s (30 atoms, 8 k-points) on 16 vCPUs (AMD EPYC), summing to 3.8 min.", "Together these used 3.6 vCPU-hours.", "These runs were for 3 cuts of its faces together."]}}